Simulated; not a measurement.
{"step": "RhCp(CO)2* → Rh(cyclo[CCHCHCHCH])(CO)2* + H*", "abbreviations": {"Cp": "cyclopentadienyl, C5H5"}, "face": "Rh(211)", "about": "Part of a network of reactions for the thermal atomic layer deposition of Rh on itself. The slab was cut from the crystal at rev-vdW-DF2's lattice (a = 3.811 Å), and is 8.4 Å thick, with its lowest 50% of atoms held. It has (111) terraces three atoms wide, between (100) steps. In rev-vdW-DF2's tests of this slab with Cl, CO and an adatom, a finer k-mesh than the energies' moved an energy of adsorption by up to 0.02 eV (1.3%), a wider cell (where the site was the same) by 0.006 eV (0.4%), and more held layers by 0.03 eV (1.7%), where the percentages are of those energies' mean size. The clean slab has no moment in rev-vdW-DF2, but r²SCAN+rVV10 has a magnetic state that is 2 meV an atom lower, which isn't used.", "method": "Plane-wave PAW DFT in our DFT code. rev-vdW-DF2 made the structures and vibrations, from starts that learned potentials proposed, and r²SCAN+rVV10, optB88-vdW and RPBE are single points on those structures. optB88-vdW is close kin to rev-vdW-DF2, so their agreement shows little, and RPBE has no dispersion, so it binds large fragments too weakly. A star marks what is adsorbed. Each fragment is alone in its cell on a clean face, where a film that grows is crowded and rough. Energies are electronic, with no zero-point energy unless they say so. The slab is Rh120, with its lowest 60 atoms held, in a cell of 1.78 nm² by 25 Å, with a dipole correction. Its k-mesh is 2×2 shifted for structures and 2×2 shifted for energies, which are extrapolated from a Gaussian smearing of 0.2 eV. Each energy had a search for lower electronic states. rev-vdW-DF2's also tested for a magnet, and the other methods have spin only where it found one. Wavenumbers are with the slab held still, so by the reduced mass the stretch of a bond to one of its atoms is too low, by up to about half where that atom is much the lighter. Reactants and products are each at their lowest found, and apart, from runs that aren't among those timed here. For a metal complex that any cycle doses, a whole silane, H2, O2, O3 and N2O, that is only among the forms in which it lands from the gas. Free molecules and solids were relaxed in rev-vdW-DF2 too, in cells and meshes of their own, and each method has one cutoff for them and the slab. Atoms count as bonded within 1.22 times the sum of their covalent radii plus 0.1 Å, and hollows of different stacking aren't told apart.", "search": "The learned potential PET-MAD began 18 scans and 40 guesses with the bonds half made, and refined the lowest, which it also tried at 24 other places. Another learned potential climbed from 32 copies of the lowest tops. A second search began from a low pose of RhCp(CO)2* that DFT had relaxed, and DFT also tried pulling that apart. DFT tried 5 of the lowest paths, and a lower one may exist. Moves between sites and conformers are taken to be faster than the step. One calculator jumped between all these structures, which is the likely cause of any warning on its trajectory's energy.", "known_errors": ["Against 15 barriers of small molecules on Ru, Rh, Ir and NiAl, derived from measurements (three are those of functionals that match molecular beams, one of them RPBE), the mean absolute error was 0.41 eV (46% of the mean size) in rev-vdW-DF2, 0.50 (55%) in r²SCAN+rVV10, 0.35 (39%) in optB88-vdW and 0.16 (18%) in RPBE. On average rev-vdW-DF2 put the 7 from the gas 0.56 eV (77%) too low, the 5 splittings on the surface 0.29 eV (31%) too low and the 3 recombinations 0.28 eV (22%) too high. In rev-vdW-DF2, 29 differences between them of over 0.2 eV (0.87 on average) were 58% off, and 86% had the right sign. So rev-vdW-DF2 missed our pass mark (0.2 eV and 25%, with differences under 50% off and 85% right in sign). RPBE met it. Trends between faces are barely tested. No measured case had a halogen, a precursor or a large ligand, or was on Mo or a silicide.", "In all 26 whole reactions that were checked against tabulated enthalpies (of metal halides, carbonyls and RuO₄), all four methods put the way from the gaseous precursor to the film too far uphill, by a mean 1.6 to 1.9 eV a molecule (47% to 57% of the mean size). Their spread doesn't show this error, and how it's shared among the steps is unknown.", "A random 162 steps were searched again on PET-MAD alone, about three times as hard and from another seed. In rev-vdW-DF2 its top was over 0.1 eV lower (about 14% of a typical barrier) in 24, and that much higher in 11. Only 10 of the lower ones were converged saddles that lead to the products, and those were at most 0.5 eV lower.", "As a test of the program alone, VASP made r²SCAN+rVV10 single points on the same structures for 1099 steps of smaller fragments without spin. Its barriers differed from our DFT code's by a mean 0.004 eV (0.6% of their mean size), and by at most 0.03."], "outcome": "The top is a saddle that was converged on DFT's forces, with a negative curvature along its mode. DFT relaxations from its two sides gave the structures before and after it. Those could stop at 0.05 eV/Å, so either may be a shelf and no true minimum.", "top_above_the_reactants_eV": {"rev-vdW-DF2": 0.51, "r²SCAN+rVV10": 0.52, "optB88-vdW": 0.56, "RPBE": 0.59, "range": "0.08 eV, 15% of their mean size (0.05 eV without RPBE)"}, "top_above_the_free_molecule_eV": {"rev-vdW-DF2": -4.29, "r²SCAN+rVV10": -4.85, "optB88-vdW": -4.08, "RPBE": -1.98, "range": "2.87 eV, 76% of their mean size (0.77 eV without RPBE)", "signs": "agree"}, "reaction_energy_eV": {"rev-vdW-DF2": 0.12, "r²SCAN+rVV10": 0.08, "optB88-vdW": 0.16, "RPBE": 0.3, "range": "0.22 eV, 133% of their mean size (0.08 eV without RPBE)", "signs": "agree"}, "rates": {"about": "By transition-state theory, at kT/h over the highest in free energy of the top and the two sides, with no tunnelling, diffusion or count of equivalent paths. Where two fragments meet, a constant is per site, and is to be multiplied by both coverages. The adsorbate's atoms vibrate harmonically on a rigid slab, with imaginary modes and those under 50 cm⁻¹ raised to that, which understates the entropy of what is loosely bound.", "°C": [200, 300, 400], "forward": {"rev-vdW-DF2_zero_point_change_to_the_top_eV": -0.11, "rev-vdW-DF2_prefactor_over_the_top_at_300_°C_per_s": "6.5e+12", "log10_rate_constant_per_s": {"rev-vdW-DF2": [8.5, 9.3, 9.9], "r²SCAN+rVV10": [8.4, 9.2, 9.8], "optB88-vdW": [8.0, 8.9, 9.5], "RPBE": [7.6, 8.6, 9.3], "range": [0.9, 0.7, 0.6], "range_without_RPBE": [0.5, 0.4, 0.4]}}, "backward": {"rev-vdW-DF2_zero_point_change_to_the_top_eV": 0.03, "rev-vdW-DF2_prefactor_over_the_top_at_300_°C_per_s": "4.0e+12", "log10_rate_constant_per_s": {"rev-vdW-DF2": [8.1, 8.9, 9.5], "r²SCAN+rVV10": [7.5, 8.4, 9.0], "optB88-vdW": [8.0, 8.8, 9.4], "RPBE": [9.2, 9.8, 10.2], "range": [1.7, 1.4, 1.2], "range_without_RPBE": [0.6, 0.5, 0.5]}}, "from_the_gas": {"about": "Of an ideal gas that is trapped at every collision, and then either leaves or takes this step, on 15 sites a nm².", "collisions_per_site_and_s_at_10_Pa": [5400.0, 4900.0, 4500.0], "log10_chance_per_collision": {"rev-vdW-DF2": [0.0, 0.0, 0.0], "r²SCAN+rVV10": [0.0, 0.0, 0.0], "optB88-vdW": [0.0, 0.0, 0.0], "RPBE": [0.0, 0.0, 0.0], "range": [0.0, 0.0, 0.0], "range_without_RPBE": [0.0, 0.0, 0.0]}}}, "in_rev-vdW-DF2": {"apart": {"RhCp(CO)2*": "Rh to 5 Rh; C to 1 Rh (×7)", "Rh(cyclo[CCHCHCHCH])(CO)2*": "Rh to 5 Rh; C to 2 Rh; C to 1 Rh (×6)", "H*": "H to 2 Rh"}, "along_the_path": {"before": {"eV_against_the_top_on_the_structures_mesh": -0.51, "parting_C2–H3_Å": 1.14, "bonded": "Rh to 5 Rh; C to 1 Rh (×7)"}, "top": {"eV_against_the_top_on_the_structures_mesh": 0.0, "parting_C2–H3_Å": 1.79, "bonded": "Rh to 5 Rh; C to 1 Rh (×7)"}, "after": {"eV_against_the_top_on_the_structures_mesh": -0.01, "parting_C2–H3_Å": 2.09, "bonded": "Rh to 5 Rh; C to 1 Rh (×7)"}}, "at_the_top": {"bonds_to_the_slab_Å": {"Rh1–Rh(s)": [2.69, 2.81, 2.81, 2.82, 2.82], "C2–Rh(s)": [2.1], "C4–Rh(s)": [2.19], "C6–Rh(s)": [2.21], "C8–Rh(s)": [2.22], "C10–Rh(s)": [2.19], "C12–Rh(s)": [2.0], "C14–Rh(s)": [2.0]}, "own_bonds_Å": {"Rh1–C2": 2.12, "Rh1–H3": 1.59, "C2–C4": 1.49, "C4–C6": 1.43, "C6–C8": 1.46, "C2–C10": 1.49, "C8–C10": 1.43, "Rh1–C12": 2.02, "C12–O13": 1.18, "Rh1–C14": 2.02, "C14–O15": 1.18}, "bader_charge_e": -0.45, "bader_charges_e": {"Rh1": 0.32, "C2": -0.19, "C4": -0.09, "C6": -0.09, "C8": -0.09, "C10": -0.09, "C12": 0.82, "O13": -1.09, "C14": 0.83, "O15": -1.09}, "work_function_eV": {"clean": 5.14, "with_it": 5.14}, "d_band_centre_of_the_bonded_atoms_when_clean_eV": -1.72, "largest_move_of_a_slab_atom_Å": 0.11, "wavenumbers_cm-1": "451i 25 51 70 101 116 147 203 205 224 249 301 335 351 360 360 365 391 398 466 559 589 618 749 753 767 780 831 856 932 989 993 1037 1092 1220 1280 1316 1351 1785 1798 1960 3078 3079 3098 3109", "structure_Å": "Rh1 0.00 0.00 1.04; C2 2.04 0.41 1.44; H3 0.62 0.13 2.50; C4 3.09 -0.58 1.80; H5 2.85 -1.61 2.06; C6 4.28 0.12 2.21; H7 5.12 -0.32 2.74; C8 3.99 1.55 2.21; H9 4.59 2.28 2.74; C10 2.62 1.73 1.80; H11 2.00 2.59 2.06; C12 -1.39 1.30 1.72; O13 -1.52 2.02 2.65; C14 -0.74 -1.75 1.70; O15 -0.56 -2.48 2.62; Rh(s) 0.23 -1.36 -1.43; Rh(s) -0.32 1.34 -1.43; Rh(s) 2.05 0.42 -0.66; Rh(s) -2.48 0.91 0.09; Rh(s) -1.93 -1.81 0.09; Rh(s) 4.45 -0.49 0.08; Rh(s) 3.90 2.19 0.08"}}, "notes": ["Whatever has over nine atoms other than H is in a wider cell than the rest. Each energy is taken against its own cell's clean slab."], "doubts": ["Some of these results are doubtful; see the notes after them."], "notes_on_the_results": {"doubts": ["RhCp(CO)2* is 0.55 eV higher in rev-vdW-DF2 in the lowest pose found with no bond past the usual limit.", "Rh(cyclo[CCHCHCHCH])(CO)2* has a ring that lies on the slab, and holds its Rh by only one carbon, so it's well on the way to splitting.", "On PET-MAD the molecule broke as it landed in 20 of 112 tries, so it probably also has a faster way to split than this one."]}, "run_times": ["a search for a fragment's poses with the learned potential PET-MAD (135 atoms): 2,460 s on 16 vCPUs (AMD EPYC).", "a search for a step's saddles with the learned potential PET-MAD, 2 runs (135 atoms): 1,140 to 1,488 s each on 16 vCPUs (AMD EPYC, Intel Xeon).", "rev-vdW-DF2 search for a saddle and its ends in our DFT code, with the learned potential PET-MAD choosing the steps, 4 runs (135 atoms): 1,123 to 10,350 s each on 16 vCPUs (AMD EPYC, Intel Xeon).", "rev-vdW-DF2 relaxation of a slab in our DFT code (120 atoms): 124 s on 16 vCPUs (AMD EPYC).", "rev-vdW-DF2 single point on a slab in our DFT code, with a search for lower electronic states, 3 runs (120 to 135 atoms): 351 to 685 s each on 16 vCPUs (AMD EPYC, Intel Xeon).", "r²SCAN+rVV10 single point on a slab in our DFT code, with a search for lower electronic states, 2 runs (120 to 135 atoms): 284 to 295 s each on 16 vCPUs (AMD EPYC).", "optB88-vdW single point on a slab in our DFT code, with a search for lower electronic states, 2 runs (120 to 135 atoms): 85 to 123 s each on 16 vCPUs (AMD EPYC).", "RPBE single point on a slab in our DFT code, with a search for lower electronic states, 2 runs (120 to 135 atoms): 85 to 174 s each on 16 vCPUs (AMD EPYC, Intel Xeon).", "searches for saddles and their ends with a learned potential, and not DFT (135 atoms): 33 s on one shared H100.", "rev-vdW-DF2 force constants of an adsorbate by finite differences in our DFT code, 3 runs (135 atoms): 1,625 to 3,591 s each on 16 vCPUs (AMD EPYC, Intel Xeon)."]}